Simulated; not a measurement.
{"formula": "BaTiO3", "space_group": "P4mm", "property": "point defect", "of": {"defect": "Ru on Ti's site"}, "method": {"name": "DD-RSH-CAM supercell at one k-point, with the atoms relaxed from where r²SCAN left them after a search in PBEsol, and corrected for its size", "program": "VASP 6.6.1, with our DFT code for the band gap and the permittivities, and pydefect 0.10.1 for the correction", "known_error": "Only four levels of V to Ni in semiconductors were checked, which were 0.5 eV from measured ones on average and up to 1.2; those tests had no relaxation in the hybrid and no 4d or 5d guest. This method failed a later check on impurities of many sorts, though it would have passed without the cases in Ge. It missed 6 of 24 measured levels, and we allowed at most a fifth. With each missed one put at a band edge, it was off by 19% of the gap on average, and a guess of mid-gap by 28%. That leaves out 82 more, which it hadn't settled or hadn't been run for. Of the 17 in hosts other than Ge it missed 3, and was off by 14%, against that guess's 25%."}, "notes": ["Charges from +4 to −4 were calculated, in a supercell of 60 atoms whose images lie 9.8 Å apart. There, at one mean-value k-point, away from Γ, VASP relaxed 38 defect structures with PBEsol, and then, with r²SCAN, the best at each charge that the defect held. A relaxation stops, often at its first step in the second functional, once it is predicted to gain under 4 meV more in the first or 8 meV in the second, and that gain is counted. One that runs out of steps may have up to 50 meV left. The size correction (after Kumagai and Oba) uses a static permittivity taken as 21 to over 200 by axis. In our DFT code's perturbation theory with r²SCAN a polar vibration is imaginary, at 129i cm⁻¹, so the crystal has no static permittivity of its own, and that vibration is taken as real and very soft.", "Each charge's spin was chosen at a k-point that splits degenerate levels, and in PBEsol unless another came close there, so a higher one may be the true one. Only the nearest neighbours are listed, so longer bonds may be left out.", "The remaining notes are on the crystal's structure and ground state.", "The gap in r²SCAN is typically 20 to 30% too narrow, by our tests."], "caution": "Some of these results are doubtful; see the notes after them.", "values": {"host_band_gap_eV": 4.34, "stable_charges": null, "transition_levels": [{"charges": "+3/+2", "above_valence_band_eV": null, "below_conduction_band_eV": null}, {"charges": "+2/+1", "above_valence_band_eV": null, "below_conduction_band_eV": null}, {"charges": "+1/0", "above_valence_band_eV": null, "below_conduction_band_eV": null}, {"charges": "0/-1", "above_valence_band_eV": null, "below_conduction_band_eV": null}, {"charges": "-1/-2", "above_valence_band_eV": null, "below_conduction_band_eV": null}]}, "structure": {"cell": {"a": 3.972, "c": 4.113}, "sites": [["Ba", "1a", 0, 0, 0], ["Ti", "1b", 0.5, 0.5, 0.4819], ["O", "1b", 0.5, 0.5, 0.0391], ["O", "2c", 0.5, 0, 0.5222]], "relaxed_in": "r²SCAN", "starting_structure": "a measured one from the Crystallography Open Database"}, "ground_state": {"method": "r²SCAN", "program": "our DFT code", "energy_above_hull_meV_per_atom": 0, "magnetic_order": "none"}, "notes_on_the_results": {"notes": ["By its imaginary polar vibration the perfect crystal would distort at 0 K, and these numbers are for the undistorted form.", "VASP then relaxed the perfect cell and seven of the defect's structures in DD-RSH-CAM, on the same lattice. The perfect cell's atoms moved by up to 0.03 Å, which gained 0.13 eV, and the defect's structures were given the same moves beforehand. The valence-band top is the perfect cell's highest level, moved by r²SCAN's step from its k-point to the true top. The gap of 4.34 eV is DD-RSH-CAM's by our DFT code on r²SCAN's structure, plus the 0.06 eV by which relaxing widened it at the cell's k-point. DD-RSH-CAM's share of exact exchange falls from 100% at short range to 18% at long range, which is the inverse of the crystal's electronic permittivity, and is half way between at 0.3 Å. Where a band edge is made of d levels whose shell isn't full, DD-RSH-CAM's gap can be far too wide: by 1 to 3 eV in the monoxides from MnO to NiO (Liu et al., 2020, J. Phys.: Condens. Matter 32, 015502). In our tests it is 0.7 eV too wide in TiO₂, whose shell is empty, and in LiCoO₂, whose cobalt has no moment, it is 6.5 eV where HSE06 gives 4.2.", "With r²SCAN, VASP also ran the states that are stable or nearly so in a larger supercell, of 130 atoms whose images lie 12.6 Å apart, but not every run there finished and came to rest. So they all keep the first cell's energies.", "As the Fermi level rises through the gap, the defect's charge seems to go from +3 to +2, then +1, then 0, then −1, then −2. (+3/+2) isn't settled, and came out 0.69 eV above the valence-band top and 3.65 eV below the conduction-band bottom. (+2/+1) isn't settled, and came out 0.78 eV above the valence-band top and 3.56 eV below the conduction-band bottom. (+1/0) isn't settled, and came out 2.17 eV above the valence-band top and 2.17 eV below the conduction-band bottom. (0/−1) isn't settled, and came out 2.45 eV above the valence-band top and 1.89 eV below the conduction-band bottom. (−1/−2) isn't settled, and came out 2.81 eV above the valence-band top and 1.53 eV below the conduction-band bottom.", "Counting from the valence-band top, the study from r²SCAN's energies, in HSE06's gap of 3.3 eV, has (+4/+3) at 0.58 eV; (+3/+2) at 0.69 eV; (+2/+1) at 0.89 eV; (+1/0) at 2.12 eV; (0/−1) at 2.16 eV; (−1/−2) at 2.38 eV. That puts (+4/+3) 2.73 eV, (+3/+2) 2.62 eV, (+2/+1) 2.42 eV, (+1/0) 1.19 eV, (0/−1) 1.16 eV and (−1/−2) 0.93 eV below HSE06's conduction-band bottom.", "At a charge of −2, it has 6 O at 2.12 to 2.18 Å, where Ti had 6 O at 1.78 to 2.33 Å. At a charge of −1, with one unpaired electron and 82% of the atoms' spin on one Ru, it has 6 O at 2.04 to 2.17 Å, where Ti had 6 O at 1.78 to 2.33 Å. At a charge of 0, with two unpaired electrons and 81% of the atoms' spin on one Ru, it has 6 O at 1.93 to 2.14 Å, where Ti had 6 O at 1.78 to 2.33 Å. At a charge of +1, with three unpaired electrons and 73% of the atoms' spin on one Ru, it has 6 O at 1.85 to 2.13 Å, where Ti had 6 O at 1.78 to 2.33 Å. At a charge of +2, with two unpaired electrons and 55% of the atoms' spin on one Ru, it has 6 O at 1.84 to 2.12 Å, where Ti had 5 O at 1.78 to 2.00 Å.", "The defect's own relaxation in DD-RSH-CAM gained 0.26 eV at +4, 0.63 eV at +3, 0.42 eV at +2, 0.04 eV at +1, 0.03 eV at 0, 0.07 eV at −1 and 0.19 eV at −2.", "The following capture's numbers are only for information, and aren't settled, since its level isn't. At a charge of 0 the defect can capture a hole from the valence-band top, which frees 2.17 eV. The atoms then move, by 1.2 amu^½ Å in mass-weighted distance, and give 0.94 eV to phonons, so the emission peaks at 1.23 eV. Of that relaxation, 0.40 eV is the correction for the cell's size, mostly for the ions' polarisation beyond it. The motion and its forces are only those within the cell. By the forces that set off that motion, the phonons' mean energy is 80 meV, and so the Huang–Rhys factor is 12. That makes the band 0.64 eV wide at half its height in the cold, and 0.67 eV at 300 K. The two states' parabolas cross 0.41 eV up, which is the classical barrier to capture without light. Any error in DD-RSH-CAM's gap passes into these energies.", "Where Ru has a partly filled d or f shell, its levels are less sure, since its starting structures and spins come from semilocal functionals, and a hybrid too can misplace such a shell. At a charge of +3 the host's own atoms have taken moments in the hybrid, which the runs without spin lack. That can make it far too stable, so these levels and energies can't be trusted.", "Another form of this crystal is 2 meV per atom lower, so this one may be unstable to a distortion that this supercell can't hold.", "The functionals r²SCAN and HSE06 agree that this defect can turn positive (a donor level) or negative (an acceptor level), but not on its charges: in r²SCAN it is stable at a charge of +4, +3, +2, +1, 0, −1 and −2; in HSE06 at +3, +2, +1, 0, −1 and −2. A level counts here however deep it is, and needn't dope the crystal. Further charges may be stable in r²SCAN. The defect has no settled list of charges in DD-RSH-CAM. Of the levels that can be compared, (+3/+2) differs most: r²SCAN and HSE06 put it 21% and 8% of the way up their gaps, and differ by 13% of the gap. Levels that aren't settled in DD-RSH-CAM are left out of this comparison, and the functionals may differ more on those. These results aren't independent: each hybrid starts from r²SCAN's structures and spins and tries no other charge, and r²SCAN takes HSE06's band edges."]}, "run_times": {"this_property": ["Our DFT code, r²SCAN DFPT permittivity and Born charges with their ground state (5 atoms, 250 k-points, further k-points of its own for the field's response): 17 s on 4 vCPUs (Intel Xeon).", "Our DFT code, RPA@r²SCAN dielectric matrix at one q-point with its ground state (5 atoms, 8 k-points, 582 empty bands, 150 eV screening cutoff): 5 s on 4 vCPUs (AMD EPYC).", "Our DFT code, DD-RSH-CAM single point (5 atoms, 128 k-points): 12 s on 16 vCPUs (AMD EPYC).", "Our DFT code, r²SCAN single point (5 atoms, 128 k-points): 5 s on 4 vCPUs (AMD EPYC).", "Our DFT code, HSE06 single point (5 atoms, 128 k-points): 11 s on 16 vCPUs (AMD EPYC).", "Our DFT code, r²SCAN single point with band energies (5 atoms, 250 k-points, bands at 4 k-points): 5 s on 4 vCPUs (AMD EPYC).", "Our DFT code, r²SCAN DFPT Γ-point phonons, permittivity and Born charges with their ground state (5 atoms, 250 k-points, further k-points of its own for the field's response): 31 s on 4 vCPUs (Intel Xeon).", "pydefect, finite-size charge corrections, 50 runs: 2 to 4 s each on 4 vCPUs, summing to 1.9 min.", "Its runs, timed or not, include those on the perfect crystal, and the semilocal search for the defect's structures."]}}